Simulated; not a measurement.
{"title": "Bi dissolved in Nb₄N₃", "series": ["Bi in conducting nitrides, on a metal's site", "Bi in conducting nitrides, on a non-metal's site", "Guests in Nb₄N₃, on the N site", "Guests in Nb₄N₃, on the Nb site"], "method": "Plane-wave PAW DFT in our DFT code, in a neutral periodic cell of the ideal crystal, of fixed size, at 0 K, with no zero-point energy or spin–orbit coupling. The learned potential PET-OMat-S 1.0 proposed starting structures, and gives none of the values. r²SCAN relaxed them with quicker settings: a 2×2×2 k-mesh, a smearing of 0.2 eV, coarser grids, larger cores for a host's late metals, and plane waves that fade out around 390 eV. r²SCAN's energies are single points at those structures, on a 6×6×6 mesh (interpolated from a coarser one) with that cutoff at 510 eV and a search for lower electronic and magnetic states, and are extrapolated from a smearing of 0.1 eV to none. PBEsol, RPBE and optB86b-vdW gave single points on the coarse mesh, with spin only where r²SCAN has moments and with those structures stretched to each one's own lattice, and take r²SCAN's correction for the mesh.", "definitions": "A solution energy is that of putting one guest atom in the crystal, and is positive where that costs energy. The guest comes from rhombohedral Bi. A removed host atom goes to a reservoir at either of two limits. Each is where the host meets that pure element (body-centred cubic Nb; N₂ gas) or, if that comes first, where the other element's vacancies cost nothing. Each method has its own limits, which are named as in r²SCAN. These are outer bounds, which ignore antisites, the host's other compounds and any that the guest would form. A relaxation volume is by how much the defect would swell the crystal at a fixed shape (which the bulk modulus also assumes), from the cell's pressure. The strain energy is roughly what that swelling would take off the solution energy, and hasn't been taken off. A route's highest saddle includes the making of any vacancy, and so is its activation energy in equilibrium, along its easiest direction. Routes and sites that aren't listed aren't compared, and may be lower.", "known_errors": "These solution energies haven't been checked against measurements. In compounds, activation energies were on average 51% off the measured ones, and 9 of 10 were too high. That misses our mark for the values. In tests, a final mesh 1.6 times as dense moved 9 solution energies by 0.03 eV on average (0.9% of their size, and 0.06 eV at most). Cells of twice the size moved 15 solution energies by 0.05 eV on average (1.4% of their size, and 0.19 eV at most). VASP in our DFT code's place moved 9 solution energies by 0.01 eV on average (0.3% of their size, and 0.03 eV at most).", "doubts": ["Some of these results are doubtful; see the notes after them."], "host": {"name": "Nb₄N₃", "structure": "Nb₄N₃ type, which is rock salt with ordered vacancies on a quarter of the nitrogen sites", "space_group": "I4/mmm (139)", "r²SCAN lattice constants, Å": [4.396, 4.396, 8.615], "r²SCAN bulk modulus, GPa": 299, "supercell": "112 sites, at least 12.31 Å from their images", "formation energy, eV per atom": {"r²SCAN": -1.13, "PBEsol": -1.17, "RPBE": -0.84, "optB86b-vdW": -1.16}, "r²SCAN mean Bader charges, e": {"Nb": 1.36, "N": -1.82}, "r²SCAN chemical potentials, in eV from the pure elements'": {"Nb-rich (where N vacancies cost nothing)": {"Nb": -0.1, "N": -2.51}, "N-rich (where Nb vacancies cost nothing)": {"Nb": -1.73, "N": -0.34}}}, "sites": {"on the Nb site": {"solution energy, eV": {"against pure Nb": {"r²SCAN": 5.99, "PBEsol": 5.89, "RPBE": 5.62, "optB86b-vdW": 5.76}, "Nb-rich (where N vacancies cost nothing)": {"r²SCAN": 5.89, "PBEsol": 5.87, "RPBE": 5.54, "optB86b-vdW": 5.74}, "N-rich (where Nb vacancies cost nothing)": {"r²SCAN": 4.26, "PBEsol": 3.84, "RPBE": 4.17, "optB86b-vdW": 3.73}}, "agreement": "r²SCAN, PBEsol, RPBE and optB86b-vdW put its value against pure Nb from 5.62 to 5.99 eV, a spread of 6% of r²SCAN's value.", "in r²SCAN": {"guest's nearest atoms' distances, Å": {"N": [2.47, 2.47, 2.47, 2.47, 2.97], "Nb": [2.78, 2.78, 2.78, 2.78]}, "guest's Bader charge, e": 0.5, "guest's Bader volume, Å³": 18.2, "guest's moment, μB": 0.0, "relaxation volume, Å³": 10.6, "those distances in the perfect crystal, Å": {"N": [2.2, 2.2, 2.2, 2.2, 2.23]}, "guest's distance from the site, Å": 0.68, "largest move of a host atom, Å": 0.19, "strain energy of the fixed cell, eV": 0.08, "atoms around the guest (x y z from it, Å)": "N 2.34 0.00 0.79; N -2.34 0.00 0.79; N 0.00 -2.34 0.79; N 0.00 2.34 0.79; Nb 2.38 0.00 -1.44; Nb 0.00 2.38 -1.44; Nb -2.38 0.00 -1.44; Nb 0.00 -2.38 -1.44; N 0.00 0.00 2.97; Nb 2.22 2.22 0.83; Nb -2.22 2.22 0.83; Nb -2.22 -2.22 0.83; Nb 2.22 -2.22 0.83; Nb 0.00 0.00 -3.42; N 2.22 2.22 -1.40; N -2.22 2.22 -1.40; N -2.22 -2.22 -1.40; N 2.22 -2.22 -1.40", "each Wyckoff site's energy over the lowest, with the quicker settings, eV": [["4c", 0.09], ["4e", 0.0]]}}, "on the N site": {"solution energy, eV": {"against pure N": {"r²SCAN": 11.2, "PBEsol": 11.17, "RPBE": 10.3, "optB86b-vdW": 11.03}, "Nb-rich (where N vacancies cost nothing)": {"r²SCAN": 8.68, "PBEsol": 8.46, "RPBE": 8.45, "optB86b-vdW": 8.34}, "N-rich (where Nb vacancies cost nothing)": {"r²SCAN": 10.86, "PBEsol": 11.17, "RPBE": 10.28, "optB86b-vdW": 11.03}}, "agreement": "r²SCAN, PBEsol, RPBE and optB86b-vdW put its value against pure N from 10.30 to 11.20 eV, a spread of 8% of r²SCAN's value.", "in r²SCAN": {"guest's nearest atoms' distances, Å": {"Nb": [2.55, 2.55, 2.55, 2.55, 2.61, 2.61], "N": [3.09, 3.09, 3.09, 3.09, 3.1, 3.1, 3.1, 3.1]}, "guest's Bader charge, e": -0.93, "guest's Bader volume, Å³": 21.1, "guest's moment, μB": 0.0, "relaxation volume, Å³": 24.4, "those distances in the perfect crystal, Å": {"Nb": [2.2, 2.2, 2.2, 2.2, 2.23, 2.23]}, "guest's distance from the site, Å": 0.0, "largest move of a host atom, Å": 0.38, "strain energy of the fixed cell, eV": 0.42, "atoms around the guest (x y z from it, Å)": "Nb -2.55 0.00 0.00; Nb 0.01 2.55 0.00; Nb 0.00 -2.55 0.00; Nb 2.55 0.00 0.00; Nb 0.00 0.00 -2.61; Nb 0.00 0.00 2.61; N -2.21 0.00 -2.16; N 0.00 2.22 -2.16; N -2.21 0.00 2.16; N 0.00 -2.22 2.16; N 0.00 2.22 2.16; N 0.00 -2.22 -2.16; N 2.22 0.00 -2.16; N 2.22 0.00 2.16", "each Wyckoff site's energy over the lowest, with the quicker settings, eV": [["2a", 0.0], ["4d", 1.17]]}}}, "compared": {"Nb-rich (where N vacancies cost nothing)": {"lowest of these sites": {"r²SCAN": "Nb site", "PBEsol": "Nb site", "RPBE": "Nb site", "optB86b-vdW": "Nb site"}, "each route's highest saddle over the guest on its lowest site, or in a pair with a vacancy where that lies lower, eV": {"by Nb vacancies": {"r²SCAN": 5.22, "PBEsol": 5.12, "RPBE": 4.72, "optB86b-vdW": 5.04}}, "such a pair's depth under the lowest site, with its vacancy paid for and with no clusters, eV": {"on Nb sites": {"r²SCAN": 0.42, "PBEsol": -0.16, "RPBE": 0.41, "optB86b-vdW": -0.04}}}, "N-rich (where Nb vacancies cost nothing)": {"lowest of these sites": {"r²SCAN": "Nb site", "PBEsol": "Nb site", "RPBE": "Nb site", "optB86b-vdW": "Nb site"}, "each route's highest saddle over the guest on its lowest site, or in a pair with a vacancy where that lies lower, eV": {"by Nb vacancies": {"r²SCAN": 5.22, "PBEsol": 4.96, "RPBE": 4.72, "optB86b-vdW": 5.0}}, "such a pair's depth under the lowest site, with its vacancy paid for and with no clusters, eV": {"on Nb sites": {"r²SCAN": 2.05, "PBEsol": 1.88, "RPBE": 1.78, "optB86b-vdW": 1.97}}}}, "notes_on_the_results": {"doubts": ["The route by Nb vacancies has doubts, which its own record lists."]}, "run_times": ["r²SCAN relaxation of the perfect supercell, in our DFT code (112 atoms): 61 s on 16 vCPUs (AMD EPYC).", "r²SCAN single points at the full cutoff, on the fine mesh with a search for lower electronic states, and on the coarse mesh, in our DFT code (112 atoms): 877 s on 16 vCPUs (AMD EPYC).", "single points in PBEsol, RPBE, optB86b-vdW, in our DFT code (112 atoms): 143 s on 8 vCPUs (AMD EPYC).", "relaxations of a reference crystal or molecule in each functional, in our DFT code, 8 runs (1 to 7 atoms): 7 to 106 s each on 8 vCPUs (AMD EPYC).", "a search for single sites' forms with the learned potential PET-OMat-S 1.0, which only proposes structures, 2 runs (112 atoms): 119 to 157 s each on 4 vCPUs (AMD EPYC).", "r²SCAN relaxations of one site, in our DFT code, 2 runs (112 atoms): 206 to 272 s each on 8 vCPUs (AMD EPYC 9755).", "r²SCAN single points at the full cutoff, on the fine mesh with a search for lower electronic states, and on the coarse mesh, in our DFT code, 2 runs (112 atoms): 41 to 47 s each on one H100.", "single points in PBEsol, RPBE, optB86b-vdW, in our DFT code, 2 runs (112 atoms): 10 to 13 s each on one H100."]}